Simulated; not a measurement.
{"material": "amorphous B₀.₅Ga₀.₅O₁.₀₉N₀.₂₇ on 4H-SiC", "family": "amorphous insulators on GaN and silicon carbide", "design": {"channel": "4H-SiC", "host": "Ga", "guest": "B", "share": 0.5, "nitrogen": 0.2}, "what": "one periodic stack of amorphous B₀.₅Ga₀.₅O₁.₀₉N₀.₂₇ and 4H-SiC(0001), with two interfaces", "formula": "Ga26B26C120H24N16O66Si120", "method": "Quenched from the melt with the learned potential PET-MAD, and partly relaxed in r²SCAN with the channel's inner planes held. The barriers use this stack's line-up, HSE06 edges for the channel, and dielectric-dependent PBE0 edges for the vibrating glass. The channel is two mirrored halves, whose backs are capped with hydrogen and face each other across a gap.", "check_against_measurements": {"summary": "Barriers for holes were compared with 18 photoemission values from three groups, mostly of simple oxides on GaN. A change of insulator within one group's values was 0.63 eV off, against 1.03 eV for predicting no change, but among the metal oxides alone it was hardly better than predicting no change. Barriers for electrons failed the same check (1.6 eV off, no better than no change), and oxynitrides, the interface's own dipole and the other properties are unchecked.", "properties": {"barrier for holes": {"bar": "missed, with an error in a change of 0.63 eV, where 0.5 was allowed and predicting no change gives 1.03", "least_change_taken_as_resolved": "0.65 eV"}}, "failed": {"barrier for electrons": "an error in a change of 1.63 eV, against a bar of 0.50 and 1.60 for predicting no change"}}, "known_limit": "Against 12 measured cases on GaN and SiC, ten of this method's conduction edges were within about 0.8 eV, as often high as low. MgO's was about 3 eV too low, and that of an oxide of Al and Ti 1.5 eV too high. So a change in the barrier for electrons between insulators was no better than predicting none.", "caveats": ["By our own rule, a cell is partly crystallised if its cations' strongest Bragg peak is over half a perfect crystal's. Glassy ones have 0.15 to 0.4 of it, and some lie between.", "The hybrid's gaps of these glasses can miss those of real films by about 2 eV either way. Silica's is 9.9 eV against a measured 8.9 (Afanas'ev and Stesmans, 2000), and MgO's barriers on GaN are 2.3 eV for holes and 0.1 for electrons, against a measured 1.2 and 2.8 (Supardan and colleagues, 2019)."], "quench_ps": 14.1, "partly_crystallised": false, "strongest_bragg_peak_of_the_cations": 0.156, "barriers_ev": {"electrons": -0.743, "holes": 3.198}, "r2scan_gap_at_one_k_point_ev": 1.015, "largest_force_left_ev_angstrom": 0.082, "structure_from_learned_potential": {"lattice_angstrom": [[9.228, 5.328, 0.0], [-9.228, 5.328, 0.0], [0.0, 0.0, 46.134]], "sites_fractional": [["Si", 0.0014, 0.4984, 0.5931], ["Si", 0.1643, 0.8328, 0.5946], ["Si", 0.001, 0.9976, 0.5937], ["Si", 0.1738, 0.3327, 0.595], ["Si", 0.3352, 0.669, 0.5937], ["Si", 0.3375, 0.1664, 0.5935], ["Si", 0.5053, 0.5027, 0.594], ["Si", 0.6673, 0.8367, 0.5933], ["Si", 0.4995, 0.0079, 0.594], ["Si", 0.6727, 0.3342, 0.5933], ["Si", 0.8334, 0.6652, 0.5939], ["Si", 0.8367, 0.1665, 0.5932], ["C", 0.1676, 0.6672, 0.5806], ["C", 0.3319, 0.9985, 0.5799], ["C", 0.1695, 0.1654, 0.5809], ["C", 0.3362, 0.501, 0.5808], ["C", 0.5017, 0.839, 0.5809], ["C", 0.5039, 0.3342, 0.5804], ["C", 0.6695, 0.6706, 0.5803], ["C", 0.8352, 0.0004, 0.5801], ["C", 0.6703, 0.167, 0.5798], ["C", 0.8356, 0.5011, 0.5797], ["C", 0.9991, 0.8314, 0.5801], ["C", 0.0049, 0.3317, 0.5807], ["Si", 0.1666, 0.6669, 0.5397], ["Si", 0.3328, 0.9994, 0.5393], ["Si", 0.1672, 0.1665, 0.5397], ["Si", 0.3334, 0.4998, 0.5398], ["Si", 0.5002, 0.8347, 0.5396], ["Si", 0.5007, 0.3335, 0.5396], ["Si", 0.6673, 0.6675, 0.5394], ["Si", 0.8334, 0.9998, 0.5392], ["Si", 0.6671, 0.1665, 0.5392], ["Si", 0.8335, 0.5004, 0.5393], ["Si", 0.9997, 0.8328, 0.5395], ["Si", 0.0011, 0.3329, 0.5396], ["C", 0.1667, 0.5, 0.5259], ["C", 0.3333, 0.8333, 0.5259], ["C", 0.1667, 1.0, 0.5259], ["C", 0.3333, 0.3333, 0.5259], ["C", 0.5, 0.6667, 0.5259], ["C", 0.5, 0.1667, 0.5259], ["C", 0.6667, 0.5, 0.5259], ["C", 0.8333, 0.8333, 0.5259], ["C", 0.6667, 1.0, 0.5259], ["C", 0.8333, 0.3333, 0.5259], ["C", 0.0, 0.6667, 0.5259], ["C", 0.0, 0.1667, 0.5259], ["Si", 0.1667, 0.5, 0.4849], ["Si", 0.3333, 0.8333, 0.4849], ["Si", 0.1667, 1.0, 0.4849], ["Si", 0.3333, 0.3333, 0.4849], ["Si", 0.5, 0.6667, 0.4849], ["Si", 0.5, 0.1667, 0.4849], ["Si", 0.6667, 0.5, 0.4849], ["Si", 0.8333, 0.8333, 0.4849], ["Si", 0.6667, 1.0, 0.4849], ["Si", 0.8333, 0.3333, 0.4849], ["Si", 0.0, 0.6667, 0.4849], ["Si", 0.0, 0.1667, 0.4849], ["C", 0.1667, 0.6667, 0.4712], ["C", 0.3333, 0.0, 0.4712], ["C", 0.1667, 0.1667, 0.4712], ["C", 0.3333, 0.5, 0.4712], ["C", 0.5, 0.8333, 0.4712], ["C", 0.5, 0.3333, 0.4712], ["C", 0.6667, 0.6667, 0.4712], ["C", 0.8333, 0.0, 0.4712], ["C", 0.6667, 0.1667, 0.4712], ["C", 0.8333, 0.5, 0.4712], ["C", 0.0, 0.8333, 0.4712], ["C", 0.0, 0.3333, 0.4712], ["Si", 0.1667, 0.6667, 0.4303], ["Si", 0.3333, 0.0, 0.4303], ["Si", 0.1667, 0.1667, 0.4303], ["Si", 0.3333, 0.5, 0.4303], ["Si", 0.5, 0.8333, 0.4303], ["Si", 0.5, 0.3333, 0.4303], ["Si", 0.6667, 0.6667, 0.4303], ["Si", 0.8333, 0.0, 0.4303], ["Si", 0.6667, 0.1667, 0.4303], ["Si", 0.8333, 0.5, 0.4303], ["Si", 0.0, 0.8333, 0.4303], ["Si", 0.0, 0.3333, 0.4303], ["C", 1.0, 0.5, 0.4168], ["C", 0.1667, 0.8333, 0.4168], ["C", 0.0, 0.0, 0.4168], ["C", 0.1667, 0.3333, 0.4168], ["C", 0.3333, 0.6667, 0.4168], ["C", 0.3333, 0.1667, 0.4168], ["C", 0.5, 0.5, 0.4168], ["C", 0.6667, 0.8333, 0.4168], ["C", 0.5, 1.0, 0.4168], ["C", 0.6667, 0.3333, 0.4168], ["C", 0.8333, 0.6667, 0.4168], ["C", 0.8333, 0.1667, 0.4168], ["Si", 1.0, 0.5, 0.3757], ["Si", 0.1667, 0.8333, 0.3757], ["Si", 0.0, 0.0, 0.3757], ["Si", 0.1667, 0.3333, 0.3757], ["Si", 0.3333, 0.6667, 0.3757], ["Si", 0.3333, 0.1667, 0.3757], ["Si", 0.5, 0.5, 0.3757], ["Si", 0.6667, 0.8333, 0.3757], ["Si", 0.5, 1.0, 0.3757], ["Si", 0.6667, 0.3333, 0.3757], ["Si", 0.8333, 0.6667, 0.3757], ["Si", 0.8333, 0.1667, 0.3757], ["C", 0.1667, 0.6667, 0.362], ["C", 0.3333, 0.0, 0.362], ["C", 0.1667, 0.1667, 0.362], ["C", 0.3333, 0.5, 0.362], ["C", 0.5, 0.8333, 0.362], ["C", 0.5, 0.3333, 0.362], ["C", 0.6667, 0.6667, 0.362], ["C", 0.8333, 0.0, 0.362], ["C", 0.6667, 0.1667, 0.362], ["C", 0.8333, 0.5, 0.362], ["C", 0.0, 0.8333, 0.362], ["C", 0.0, 0.3333, 0.362], ["H", 0.1667, 0.6667, 0.3388], ["H", 0.3333, 0.0, 0.3388], ["H", 0.1667, 0.1667, 0.3388], ["H", 0.3333, 0.5, 0.3388], ["H", 0.5, 0.8333, 0.3388], ["H", 0.5, 0.3333, 0.3388], ["H", 0.6667, 0.6667, 0.3388], ["H", 0.8333, 0.0, 0.3388], ["H", 0.6667, 0.1667, 0.3388], ["H", 0.8333, 0.5, 0.3388], ["H", 0.0, 0.8333, 0.3388], ["H", 0.0, 0.3333, 0.3388], ["Si", 0.9989, 0.5023, 0.9983], ["Si", 0.1723, 0.8367, 0.001], ["Si", 0.9918, 0.9967, 0.9971], ["Si", 0.1702, 0.331, 0.9997], ["Si", 0.329, 0.6642, 0.9991], ["Si", 0.3297, 0.1697, 0.9999], ["Si", 0.5018, 0.5065, 0.0009], ["Si", 0.6614, 0.8306, 0.0015], ["Si", 0.5007, 0.0051, 0.9985], ["Si", 0.668, 0.3364, 0.0001], ["Si", 0.8307, 0.6657, 0.9997], ["Si", 0.8354, 0.1654, 0.9996], ["C", 0.1656, 0.6668, 0.0137], ["C", 0.3354, 0.0053, 0.0138], ["C", 0.1605, 0.1618, 0.0133], ["C", 0.3326, 0.5001, 0.014], ["C", 0.4953, 0.8345, 0.013], ["C", 0.5004, 0.3366, 0.0133], ["C", 0.6677, 0.6684, 0.015], ["C", 0.8301, 0.9975, 0.0137], ["C", 0.6693, 0.1693, 0.0129], ["C", 0.8332, 0.5005, 0.0137], ["C", 0.0005, 0.8347, 0.0117], ["C", 0.0028, 0.335, 0.0123], ["Si", 0.1665, 0.6662, 0.0544], ["Si", 0.334, 0.0011, 0.0545], ["Si", 0.1649, 0.1651, 0.0542], ["Si", 0.333, 0.5, 0.0545], ["Si", 0.4987, 0.8337, 0.0541], ["Si", 0.5002, 0.3341, 0.0544], ["Si", 0.667, 0.6668, 0.0551], ["Si", 0.8332, 0.9997, 0.0544], ["Si", 0.6672, 0.167, 0.0541], ["Si", 0.8334, 0.4999, 0.0544], ["Si", 0.0001, 0.8342, 0.0537], ["Si", 0.0007, 0.3339, 0.0538], ["C", 0.1667, 0.5, 0.0681], ["C", 0.3333, 0.8333, 0.0681], ["C", 0.1667, 1.0, 0.0681], ["C", 0.3333, 0.3333, 0.0681], ["C", 0.5, 0.6667, 0.0681], ["C", 0.5, 0.1667, 0.0681], ["C", 0.6667, 0.5, 0.0681], ["C", 0.8333, 0.8333, 0.0681], ["C", 0.6667, 1.0, 0.0681], ["C", 0.8333, 0.3333, 0.0681], ["C", 0.0, 0.6667, 0.0681], ["C", 0.0, 0.1667, 0.0681], ["Si", 0.1667, 0.5, 0.1092], ["Si", 0.3333, 0.8333, 0.1092], ["Si", 0.1667, 1.0, 0.1092], ["Si", 0.3333, 0.3333, 0.1092], ["Si", 0.5, 0.6667, 0.1092], ["Si", 0.5, 0.1667, 0.1092], ["Si", 0.6667, 0.5, 0.1092], ["Si", 0.8333, 0.8333, 0.1092], ["Si", 0.6667, 1.0, 0.1092], ["Si", 0.8333, 0.3333, 0.1092], ["Si", 0.0, 0.6667, 0.1092], ["Si", 0.0, 0.1667, 0.1092], ["C", 0.1667, 0.6667, 0.1228], ["C", 0.3333, 0.0, 0.1228], ["C", 0.1667, 0.1667, 0.1228], ["C", 0.3333, 0.5, 0.1228], ["C", 0.5, 0.8333, 0.1228], ["C", 0.5, 0.3333, 0.1228], ["C", 0.6667, 0.6667, 0.1228], ["C", 0.8333, 0.0, 0.1228], ["C", 0.6667, 0.1667, 0.1228], ["C", 0.8333, 0.5, 0.1228], ["C", 0.0, 0.8333, 0.1228], ["C", 0.0, 0.3333, 0.1228], ["Si", 0.1667, 0.6667, 0.1637], ["Si", 0.3333, 0.0, 0.1637], ["Si", 0.1667, 0.1667, 0.1637], ["Si", 0.3333, 0.5, 0.1637], ["Si", 0.5, 0.8333, 0.1637], ["Si", 0.5, 0.3333, 0.1637], ["Si", 0.6667, 0.6667, 0.1637], ["Si", 0.8333, 0.0, 0.1637], ["Si", 0.6667, 0.1667, 0.1637], ["Si", 0.8333, 0.5, 0.1637], ["Si", 0.0, 0.8333, 0.1637], ["Si", 0.0, 0.3333, 0.1637], ["C", 1.0, 0.5, 0.1773], ["C", 0.1667, 0.8333, 0.1773], ["C", 0.0, 0.0, 0.1773], ["C", 0.1667, 0.3333, 0.1773], ["C", 0.3333, 0.6667, 0.1773], ["C", 0.3333, 0.1667, 0.1773], ["C", 0.5, 0.5, 0.1773], ["C", 0.6667, 0.8333, 0.1773], ["C", 0.5, 1.0, 0.1773], ["C", 0.6667, 0.3333, 0.1773], ["C", 0.8333, 0.6667, 0.1773], ["C", 0.8333, 0.1667, 0.1773], ["Si", 1.0, 0.5, 0.2183], ["Si", 0.1667, 0.8333, 0.2183], ["Si", 0.0, 0.0, 0.2183], ["Si", 0.1667, 0.3333, 0.2183], ["Si", 0.3333, 0.6667, 0.2183], ["Si", 0.3333, 0.1667, 0.2183], ["Si", 0.5, 0.5, 0.2183], ["Si", 0.6667, 0.8333, 0.2183], ["Si", 0.5, 1.0, 0.2183], ["Si", 0.6667, 0.3333, 0.2183], ["Si", 0.8333, 0.6667, 0.2183], ["Si", 0.8333, 0.1667, 0.2183], ["C", 0.1667, 0.6667, 0.232], ["C", 0.3333, 0.0, 0.232], ["C", 0.1667, 0.1667, 0.232], ["C", 0.3333, 0.5, 0.232], ["C", 0.5, 0.8333, 0.232], ["C", 0.5, 0.3333, 0.232], ["C", 0.6667, 0.6667, 0.232], ["C", 0.8333, 0.0, 0.232], ["C", 0.6667, 0.1667, 0.232], ["C", 0.8333, 0.5, 0.232], ["C", 0.0, 0.8333, 0.232], ["C", 0.0, 0.3333, 0.232], ["H", 0.1667, 0.6667, 0.2552], ["H", 0.3333, 0.0, 0.2552], ["H", 0.1667, 0.1667, 0.2552], ["H", 0.3333, 0.5, 0.2552], ["H", 0.5, 0.8333, 0.2552], ["H", 0.5, 0.3333, 0.2552], ["H", 0.6667, 0.6667, 0.2552], ["H", 0.8333, 0.0, 0.2552], ["H", 0.6667, 0.1667, 0.2552], ["H", 0.8333, 0.5, 0.2552], ["H", 0.0, 0.8333, 0.2552], ["H", 0.0, 0.3333, 0.2552], ["Ga", 0.8866, 0.5234, 0.7038], ["N", 0.5421, 0.5998, 0.8782], ["Ga", 0.7054, 0.6504, 0.904], ["O", 0.9173, 0.3512, 0.7793], ["Ga", 0.8602, 0.2542, 0.8186], ["B", 0.3681, 0.4472, 0.7558], ["O", 0.6936, 0.067, 0.6794], ["O", 0.4974, 0.0423, 0.6296], ["N", 0.4583, 0.0947, 0.7656], ["Ga", 0.0428, 0.8754, 0.8338], ["Ga", 0.3725, 0.5323, 0.6978], ["O", 0.542, 0.6784, 0.924], ["O", 0.4589, 0.5254, 0.7331], ["Ga", 0.2512, 0.7724, 0.6959], ["O", 0.3324, 0.3601, 0.6759], ["O", 0.5196, 0.5141, 0.6285], ["Ga", 0.4902, 0.1772, 0.9474], ["N", 0.8822, 0.3488, 0.6849], ["N", 0.8186, 0.5568, 0.9053], ["B", 0.5443, 0.3128, 0.6867], ["O", 0.4101, 0.8588, 0.8174], ["B", 0.2626, 0.258, 0.9484], ["O", 0.9439, 0.4959, 0.741], ["B", 0.548, 0.6725, 0.954], ["O", 0.7723, 0.6013, 0.722], ["Ga", 0.4782, 0.4777, 0.8473], ["N", 0.924, 0.1712, 0.7438], ["O", 0.8291, 0.6594, 0.63], ["Ga", 0.5883, 0.9429, 0.7984], ["O", 0.3228, 0.6494, 0.9638], ["O", 0.8471, 0.1533, 0.9646], ["O", 0.5034, 0.0269, 0.9637], ["Ga", 0.6576, 0.5976, 0.657], ["O", 0.325, 0.0925, 0.8798], ["O", 0.3871, 0.7105, 0.8904], ["O", 0.9402, 0.1388, 0.9194], ["O", 0.8387, 0.8379, 0.9158], ["O", 0.3202, 0.3094, 0.8366], ["O", 0.8728, 0.8646, 0.7252], ["O", 0.506, 0.2996, 0.716], ["O", 0.6568, 0.4447, 0.6777], ["N", 0.4403, 0.868, 0.6807], ["O", 0.1531, 0.8372, 0.6296], ["B", 0.5067, 0.0089, 0.7467], ["B", 0.302, 0.7705, 0.8922], ["N", 0.9609, 0.995, 0.9593], ["O", 0.6662, 0.852, 0.6302], ["B", 0.0072, 0.0805, 0.8047], ["O", 0.6661, 0.3412, 0.9636], ["O", 0.0905, 0.0799, 0.828], ["B", 0.2417, 0.9512, 0.8753], ["O", 0.9861, 0.4787, 0.6275], ["Ga", 0.8665, 0.1819, 0.7054], ["Ga", 0.9992, 0.0457, 0.747], ["Ga", 0.4901, 0.7721, 0.6537], ["O", 0.6887, 0.4697, 0.8474], ["B", 0.1819, 0.2273, 0.8462], ["Ga", 0.1085, 0.2841, 0.9048], ["O", 0.2523, 0.4553, 0.7655], ["B", 0.2467, 0.3791, 0.6568], ["O", 0.4166, 0.3542, 0.7668], ["B", 0.4761, 0.6567, 0.8972], ["O", 0.8404, 0.7993, 0.6725], ["O", 0.8186, 0.6551, 0.9647], ["O", 0.3421, 0.6802, 0.6284], ["O", 0.1444, 0.4664, 0.907], ["B", 0.4776, 0.1746, 0.8838], ["B", 0.6085, 0.2075, 0.7776], ["Ga", 0.1598, 0.5584, 0.9399], ["B", 0.7956, 0.7248, 0.7365], ["O", 0.7246, 0.6934, 0.7622], ["N", 0.9726, 0.1915, 0.7995], ["B", 0.9415, 0.8914, 0.9366], ["O", 0.8154, 0.3389, 0.8459], ["O", 0.6646, 0.148, 0.7974], ["Ga", 0.1942, 0.5829, 0.7526], ["B", 0.4532, 0.1349, 0.6424], ["N", 0.9933, 0.5099, 0.9615], ["B", 0.1686, 0.9739, 0.7138], ["O", 0.4991, 0.8932, 0.7615], ["O", 0.1899, 0.3212, 0.6302], ["O", 0.2262, 0.9056, 0.8206], ["N", 0.1751, 0.0812, 0.7335], ["O", 0.68, 0.3241, 0.6282], ["Ga", 0.0014, 0.7792, 0.655], ["B", 0.3189, 0.8708, 0.837], ["Ga", 0.767, 0.7796, 0.7984], ["O", 0.1016, 0.2452, 0.8649], ["Ga", 0.0544, 0.499, 0.6634], ["O", 0.2069, 0.8427, 0.966], ["O", 0.9171, 0.0431, 0.6871], ["B", 0.5569, 0.9886, 0.6932], ["N", 0.8698, 0.7195, 0.8229], ["N", 0.1943, 0.749, 0.9154], ["N", 0.3333, 0.1885, 0.9629], ["O", 0.7145, 0.9033, 0.8124], ["O", 0.0895, 0.8817, 0.8731], ["O", 0.0689, 0.9278, 0.691], ["Ga", 0.0024, 0.7118, 0.8994], ["B", 0.9228, 0.9075, 0.6937], ["Ga", 0.6077, 0.4558, 0.7448], ["O", 0.5002, 0.1857, 0.6706], ["O", 0.2592, 0.2648, 0.9194], ["O", 0.5076, 0.5382, 0.9655], ["O", 0.5617, 0.0528, 0.7203], ["N", 0.0506, 0.661, 0.6809], ["O", 0.5402, 0.6607, 0.6772], ["B", 0.8486, 0.4059, 0.7612], ["O", 0.8335, 0.1552, 0.6298], ["B", 0.9432, 0.2353, 0.7715], ["O", 0.5392, 0.2033, 0.9095], ["Ga", 0.3111, 0.8912, 0.7838], ["Ga", 0.8419, 0.9942, 0.6491], ["B", 0.9153, 0.0989, 0.9472], ["Ga", 0.83, 0.5056, 0.9452], ["Ga", 0.3629, 0.1816, 0.7448], ["O", 0.6353, 0.8037, 0.9664], ["O", 0.1758, 0.7203, 0.7706], ["O", 0.9866, 0.9879, 0.6288], ["N", 0.3064, 0.8608, 0.8676], ["B", 0.1631, 0.8261, 0.939], ["O", 0.0556, 0.8563, 0.9302], ["O", 0.212, 0.4797, 0.6685], ["Ga", 0.751, 0.2449, 0.6538], ["O", 0.2587, 0.9205, 0.7178], ["O", 0.2655, 0.6213, 0.716], ["O", 0.1888, 0.3182, 0.9643], ["B", 0.7361, 0.5923, 0.8299], ["O", 0.97, 0.9689, 0.785], ["O", 0.3579, 0.1649, 0.6289], ["N", 0.6946, 0.3512, 0.765], ["O", 0.5605, 0.2246, 0.8588], ["B", 0.6926, 0.3426, 0.852], ["O", 0.6128, 0.5832, 0.8166]]}, "structure_after_r2scan": {"lattice_angstrom": [[9.228, 5.328, 0.0], [-9.228, 5.328, 0.0], [0.0, 0.0, 46.134]], "sites_fractional": [["Si", 0.9995, 0.4976, 0.593], ["Si", 0.1627, 0.8317, 0.5949], ["Si", 0.999, 0.9959, 0.5938], ["Si", 0.1716, 0.3318, 0.5949], ["Si", 0.3321, 0.6666, 0.5942], ["Si", 0.3352, 0.1659, 0.5934], ["Si", 0.5035, 0.502, 0.5943], ["Si", 0.6647, 0.8349, 0.5933], ["Si", 0.4977, 0.0071, 0.5939], ["Si", 0.6705, 0.334, 0.5933], ["Si", 0.8318, 0.6636, 0.5936], ["Si", 0.8347, 0.1663, 0.593], ["C", 0.1661, 0.6664, 0.5808], ["C", 0.3301, 0.9978, 0.5801], ["C", 0.1671, 0.1643, 0.5811], ["C", 0.3346, 0.4999, 0.581], ["C", 0.4991, 0.8373, 0.5814], ["C", 0.5019, 0.3339, 0.5806], ["C", 0.6677, 0.6695, 0.5805], ["C", 0.8332, 0.9994, 0.5804], ["C", 0.6684, 0.1665, 0.58], ["C", 0.8339, 0.4999, 0.5796], ["C", 0.9979, 0.8307, 0.5802], ["C", 0.0032, 0.3311, 0.5808], ["Si", 0.1664, 0.6668, 0.5397], ["Si", 0.3324, 0.9991, 0.5394], ["Si", 0.1668, 0.1661, 0.5397], ["Si", 0.3331, 0.4995, 0.5398], ["Si", 0.4997, 0.8344, 0.5397], ["Si", 0.5004, 0.3336, 0.5396], ["Si", 0.667, 0.6673, 0.5394], ["Si", 0.8332, 0.9996, 0.5393], ["Si", 0.6669, 0.1664, 0.5392], ["Si", 0.8333, 0.5001, 0.5392], ["Si", 0.9996, 0.8326, 0.5395], ["Si", 0.0009, 0.3328, 0.5395], ["C", 0.1667, 0.5, 0.5259], ["C", 0.3333, 0.8333, 0.5259], ["C", 0.1667, 1.0, 0.5259], ["C", 0.3333, 0.3333, 0.5259], ["C", 0.5, 0.6667, 0.5259], ["C", 0.5, 0.1667, 0.5259], ["C", 0.6667, 0.5, 0.5259], ["C", 0.8333, 0.8333, 0.5259], ["C", 0.6667, 1.0, 0.5259], ["C", 0.8333, 0.3333, 0.5259], ["C", 0.0, 0.6667, 0.5259], ["C", 0.0, 0.1667, 0.5259], ["Si", 0.1667, 0.5, 0.4849], ["Si", 0.3333, 0.8333, 0.4849], ["Si", 0.1667, 1.0, 0.4849], ["Si", 0.3333, 0.3333, 0.4849], ["Si", 0.5, 0.6667, 0.4849], ["Si", 0.5, 0.1667, 0.4849], ["Si", 0.6667, 0.5, 0.4849], ["Si", 0.8333, 0.8333, 0.4849], ["Si", 0.6667, 1.0, 0.4849], ["Si", 0.8333, 0.3333, 0.4849], ["Si", 0.0, 0.6667, 0.4849], ["Si", 0.0, 0.1667, 0.4849], ["C", 0.1667, 0.6667, 0.4712], ["C", 0.3333, 0.0, 0.4712], ["C", 0.1667, 0.1667, 0.4712], ["C", 0.3333, 0.5, 0.4712], ["C", 0.5, 0.8333, 0.4712], ["C", 0.5, 0.3333, 0.4712], ["C", 0.6667, 0.6667, 0.4712], ["C", 0.8333, 0.0, 0.4712], ["C", 0.6667, 0.1667, 0.4712], ["C", 0.8333, 0.5, 0.4712], ["C", 0.0, 0.8333, 0.4712], ["C", 0.0, 0.3333, 0.4712], ["Si", 0.1667, 0.6667, 0.4303], ["Si", 0.3333, 0.0, 0.4303], ["Si", 0.1667, 0.1667, 0.4303], ["Si", 0.3333, 0.5, 0.4303], ["Si", 0.5, 0.8333, 0.4303], ["Si", 0.5, 0.3333, 0.4303], ["Si", 0.6667, 0.6667, 0.4303], ["Si", 0.8333, 0.0, 0.4303], ["Si", 0.6667, 0.1667, 0.4303], ["Si", 0.8333, 0.5, 0.4303], ["Si", 0.0, 0.8333, 0.4303], ["Si", 0.0, 0.3333, 0.4303], ["C", 1.0, 0.5, 0.4168], ["C", 0.1667, 0.8333, 0.4168], ["C", 0.0, 0.0, 0.4168], ["C", 0.1667, 0.3333, 0.4168], ["C", 0.3333, 0.6667, 0.4168], ["C", 0.3333, 0.1667, 0.4168], ["C", 0.5, 0.5, 0.4168], ["C", 0.6667, 0.8333, 0.4168], ["C", 0.5, 1.0, 0.4168], ["C", 0.6667, 0.3333, 0.4168], ["C", 0.8333, 0.6667, 0.4168], ["C", 0.8333, 0.1667, 0.4168], ["Si", 1.0, 0.5, 0.3757], ["Si", 0.1667, 0.8333, 0.3757], ["Si", 0.0, 0.0, 0.3757], ["Si", 0.1667, 0.3333, 0.3757], ["Si", 0.3333, 0.6667, 0.3757], ["Si", 0.3333, 0.1667, 0.3757], ["Si", 0.5, 0.5, 0.3757], ["Si", 0.6667, 0.8333, 0.3757], ["Si", 0.5, 1.0, 0.3757], ["Si", 0.6667, 0.3333, 0.3757], ["Si", 0.8333, 0.6667, 0.3757], ["Si", 0.8333, 0.1667, 0.3757], ["C", 0.1667, 0.6667, 0.362], ["C", 0.3333, 0.0, 0.362], ["C", 0.1667, 0.1667, 0.362], ["C", 0.3333, 0.5, 0.362], ["C", 0.5, 0.8333, 0.362], ["C", 0.5, 0.3333, 0.362], ["C", 0.6667, 0.6667, 0.362], ["C", 0.8333, 0.0, 0.362], ["C", 0.6667, 0.1667, 0.362], ["C", 0.8333, 0.5, 0.362], ["C", 0.0, 0.8333, 0.362], ["C", 0.0, 0.3333, 0.362], ["H", 0.1667, 0.6667, 0.3388], ["H", 0.3333, 0.0, 0.3388], ["H", 0.1667, 0.1667, 0.3388], ["H", 0.3333, 0.5, 0.3388], ["H", 0.5, 0.8333, 0.3388], ["H", 0.5, 0.3333, 0.3388], ["H", 0.6667, 0.6667, 0.3388], ["H", 0.8333, 0.0, 0.3388], ["H", 0.6667, 0.1667, 0.3388], ["H", 0.8333, 0.5, 0.3388], ["H", 0.0, 0.8333, 0.3388], ["H", 0.0, 0.3333, 0.3388], ["Si", 0.9987, 0.5012, 0.9987], ["Si", 0.1717, 0.8355, 0.0013], ["Si", 0.9916, 0.9958, 0.9977], ["Si", 0.1701, 0.3302, 1.0], ["Si", 0.3289, 0.6635, 0.9994], ["Si", 0.3296, 0.1687, 0.0003], ["Si", 0.5013, 0.5048, 0.0016], ["Si", 0.6606, 0.8292, 0.0016], ["Si", 0.5002, 0.0038, 0.9989], ["Si", 0.6673, 0.3351, 0.0006], ["Si", 0.8301, 0.6646, 0.0], ["Si", 0.8347, 0.1643, 0.9999], ["C", 0.1653, 0.6659, 0.0137], ["C", 0.3347, 0.0039, 0.0139], ["C", 0.1603, 0.1611, 0.0135], ["C", 0.3322, 0.4991, 0.0141], ["C", 0.4954, 0.8337, 0.013], ["C", 0.5, 0.3353, 0.0135], ["C", 0.6677, 0.6677, 0.0152], ["C", 0.8293, 0.9964, 0.0137], ["C", 0.6691, 0.1683, 0.0131], ["C", 0.8328, 0.4996, 0.0137], ["C", 0.0002, 0.8334, 0.0118], ["C", 0.0025, 0.3341, 0.0122], ["Si", 0.1664, 0.666, 0.0544], ["Si", 0.3338, 0.0009, 0.0545], ["Si", 0.1649, 0.1649, 0.0543], ["Si", 0.3328, 0.4998, 0.0547], ["Si", 0.4986, 0.8335, 0.0542], ["Si", 0.5001, 0.3339, 0.0545], ["Si", 0.667, 0.6667, 0.0552], ["Si", 0.8328, 0.9992, 0.0545], ["Si", 0.6673, 0.1668, 0.0542], ["Si", 0.8333, 0.4997, 0.0545], ["Si", 0.0, 0.8339, 0.0539], ["Si", 0.0008, 0.3338, 0.0538], ["C", 0.1667, 0.5, 0.0681], ["C", 0.3333, 0.8333, 0.0681], ["C", 0.1667, 1.0, 0.0681], ["C", 0.3333, 0.3333, 0.0681], ["C", 0.5, 0.6667, 0.0681], ["C", 0.5, 0.1667, 0.0681], ["C", 0.6667, 0.5, 0.0681], ["C", 0.8333, 0.8333, 0.0681], ["C", 0.6667, 1.0, 0.0681], ["C", 0.8333, 0.3333, 0.0681], ["C", 0.0, 0.6667, 0.0681], ["C", 0.0, 0.1667, 0.0681], ["Si", 0.1667, 0.5, 0.1092], ["Si", 0.3333, 0.8333, 0.1092], ["Si", 0.1667, 1.0, 0.1092], ["Si", 0.3333, 0.3333, 0.1092], ["Si", 0.5, 0.6667, 0.1092], ["Si", 0.5, 0.1667, 0.1092], ["Si", 0.6667, 0.5, 0.1092], ["Si", 0.8333, 0.8333, 0.1092], ["Si", 0.6667, 1.0, 0.1092], ["Si", 0.8333, 0.3333, 0.1092], ["Si", 0.0, 0.6667, 0.1092], ["Si", 0.0, 0.1667, 0.1092], ["C", 0.1667, 0.6667, 0.1228], ["C", 0.3333, 0.0, 0.1228], ["C", 0.1667, 0.1667, 0.1228], ["C", 0.3333, 0.5, 0.1228], ["C", 0.5, 0.8333, 0.1228], ["C", 0.5, 0.3333, 0.1228], ["C", 0.6667, 0.6667, 0.1228], ["C", 0.8333, 0.0, 0.1228], ["C", 0.6667, 0.1667, 0.1228], ["C", 0.8333, 0.5, 0.1228], ["C", 0.0, 0.8333, 0.1228], ["C", 0.0, 0.3333, 0.1228], ["Si", 0.1667, 0.6667, 0.1637], ["Si", 0.3333, 0.0, 0.1637], ["Si", 0.1667, 0.1667, 0.1637], ["Si", 0.3333, 0.5, 0.1637], ["Si", 0.5, 0.8333, 0.1637], ["Si", 0.5, 0.3333, 0.1637], ["Si", 0.6667, 0.6667, 0.1637], ["Si", 0.8333, 0.0, 0.1637], ["Si", 0.6667, 0.1667, 0.1637], ["Si", 0.8333, 0.5, 0.1637], ["Si", 0.0, 0.8333, 0.1637], ["Si", 0.0, 0.3333, 0.1637], ["C", 1.0, 0.5, 0.1773], ["C", 0.1667, 0.8333, 0.1773], ["C", 0.0, 0.0, 0.1773], ["C", 0.1667, 0.3333, 0.1773], ["C", 0.3333, 0.6667, 0.1773], ["C", 0.3333, 0.1667, 0.1773], ["C", 0.5, 0.5, 0.1773], ["C", 0.6667, 0.8333, 0.1773], ["C", 0.5, 1.0, 0.1773], ["C", 0.6667, 0.3333, 0.1773], ["C", 0.8333, 0.6667, 0.1773], ["C", 0.8333, 0.1667, 0.1773], ["Si", 1.0, 0.5, 0.2183], ["Si", 0.1667, 0.8333, 0.2183], ["Si", 0.0, 0.0, 0.2183], ["Si", 0.1667, 0.3333, 0.2183], ["Si", 0.3333, 0.6667, 0.2183], ["Si", 0.3333, 0.1667, 0.2183], ["Si", 0.5, 0.5, 0.2183], ["Si", 0.6667, 0.8333, 0.2183], ["Si", 0.5, 1.0, 0.2183], ["Si", 0.6667, 0.3333, 0.2183], ["Si", 0.8333, 0.6667, 0.2183], ["Si", 0.8333, 0.1667, 0.2183], ["C", 0.1667, 0.6667, 0.232], ["C", 0.3333, 0.0, 0.232], ["C", 0.1667, 0.1667, 0.232], ["C", 0.3333, 0.5, 0.232], ["C", 0.5, 0.8333, 0.232], ["C", 0.5, 0.3333, 0.232], ["C", 0.6667, 0.6667, 0.232], ["C", 0.8333, 0.0, 0.232], ["C", 0.6667, 0.1667, 0.232], ["C", 0.8333, 0.5, 0.232], ["C", 0.0, 0.8333, 0.232], ["C", 0.0, 0.3333, 0.232], ["H", 0.1667, 0.6667, 0.2552], ["H", 0.3333, 0.0, 0.2552], ["H", 0.1667, 0.1667, 0.2552], ["H", 0.3333, 0.5, 0.2552], ["H", 0.5, 0.8333, 0.2552], ["H", 0.5, 0.3333, 0.2552], ["H", 0.6667, 0.6667, 0.2552], ["H", 0.8333, 0.0, 0.2552], ["H", 0.6667, 0.1667, 0.2552], ["H", 0.8333, 0.5, 0.2552], ["H", 0.0, 0.8333, 0.2552], ["H", 0.0, 0.3333, 0.2552], ["Ga", 0.8686, 0.5142, 0.7026], ["N", 0.5442, 0.6052, 0.8774], ["Ga", 0.7053, 0.6502, 0.9043], ["O", 0.9035, 0.3439, 0.7785], ["Ga", 0.8495, 0.2495, 0.8177], ["B", 0.3494, 0.4368, 0.7551], ["O", 0.6797, 0.0622, 0.6797], ["O", 0.4966, 0.0442, 0.6299], ["N", 0.4453, 0.088, 0.7658], ["Ga", 0.0391, 0.8759, 0.8343], ["Ga", 0.3644, 0.5307, 0.6976], ["O", 0.5405, 0.6677, 0.9242], ["O", 0.4453, 0.52, 0.7334], ["Ga", 0.2389, 0.7659, 0.6951], ["O", 0.3295, 0.3585, 0.6758], ["O", 0.5169, 0.5152, 0.629], ["Ga", 0.4911, 0.1756, 0.948], ["N", 0.869, 0.3409, 0.6846], ["N", 0.8161, 0.5546, 0.9059], ["B", 0.5363, 0.311, 0.6867], ["O", 0.402, 0.8513, 0.8173], ["B", 0.2648, 0.258, 0.9487], ["O", 0.9294, 0.4872, 0.7401], ["B", 0.548, 0.6674, 0.9544], ["O", 0.761, 0.5946, 0.7235], ["Ga", 0.4768, 0.4779, 0.8477], ["N", 0.9088, 0.162, 0.7432], ["O", 0.826, 0.6553, 0.6297], ["Ga", 0.5781, 0.9369, 0.7983], ["O", 0.3229, 0.648, 0.964], ["O", 0.8471, 0.1525, 0.9649], ["O", 0.5038, 0.0257, 0.964], ["Ga", 0.654, 0.5991, 0.6573], ["O", 0.3228, 0.0891, 0.8801], ["O", 0.3924, 0.7169, 0.8918], ["O", 0.9425, 0.1391, 0.9199], ["O", 0.8377, 0.837, 0.916], ["O", 0.3178, 0.31, 0.8362], ["O", 0.8622, 0.8573, 0.7249], ["O", 0.4946, 0.295, 0.7159], ["O", 0.6521, 0.4442, 0.6788], ["N", 0.4285, 0.863, 0.6804], ["O", 0.1511, 0.8354, 0.63], ["B", 0.4924, 0.0017, 0.7467], ["B", 0.3023, 0.771, 0.8928], ["N", 0.9582, 0.9925, 0.9597], ["O", 0.6624, 0.8498, 0.6306], ["B", 0.0015, 0.079, 0.8043], ["O", 0.6651, 0.3399, 0.9639], ["O", 0.0846, 0.0788, 0.8276], ["B", 0.2385, 0.9479, 0.8755], ["O", 0.9825, 0.4793, 0.6274], ["Ga", 0.853, 0.1733, 0.7047], ["Ga", 0.9859, 0.038, 0.7462], ["Ga", 0.4851, 0.771, 0.6536], ["O", 0.6878, 0.4716, 0.8484], ["B", 0.1804, 0.2283, 0.8463], ["Ga", 0.1109, 0.2846, 0.9058], ["O", 0.2302, 0.4409, 0.7637], ["B", 0.2386, 0.3723, 0.6572], ["O", 0.3982, 0.3448, 0.7664], ["B", 0.4773, 0.6577, 0.8974], ["O", 0.828, 0.781, 0.6732], ["O", 0.818, 0.6537, 0.9649], ["O", 0.3351, 0.6728, 0.6292], ["O", 0.147, 0.4675, 0.9071], ["B", 0.475, 0.1718, 0.8844], ["B", 0.5951, 0.2012, 0.7777], ["Ga", 0.1603, 0.5581, 0.9404], ["B", 0.7823, 0.7193, 0.7368], ["O", 0.7114, 0.6929, 0.7623], ["N", 0.9622, 0.187, 0.7989], ["B", 0.9403, 0.8905, 0.9371], ["O", 0.8114, 0.3395, 0.8448], ["O", 0.6517, 0.1424, 0.7976], ["Ga", 0.1709, 0.5696, 0.7513], ["B", 0.4482, 0.134, 0.6422], ["N", 0.9939, 0.5109, 0.9616], ["B", 0.1545, 0.9658, 0.7131], ["O", 0.4888, 0.8883, 0.7616], ["O", 0.1835, 0.3185, 0.6304], ["O", 0.2205, 0.9017, 0.8206], ["N", 0.1621, 0.0737, 0.7327], ["O", 0.6746, 0.3247, 0.6285], ["Ga", 0.9946, 0.7704, 0.6542], ["B", 0.3142, 0.8674, 0.8372], ["Ga", 0.7575, 0.7747, 0.7987], ["O", 0.1009, 0.2423, 0.8656], ["Ga", 0.0424, 0.4903, 0.6633], ["O", 0.207, 0.8429, 0.9663], ["O", 0.8984, 0.0286, 0.6864], ["B", 0.5429, 0.9839, 0.6931], ["N", 0.8644, 0.7217, 0.8237], ["N", 0.1935, 0.7501, 0.9154], ["N", 0.3335, 0.1872, 0.9631], ["O", 0.7066, 0.9001, 0.8121], ["O", 0.0862, 0.8796, 0.8731], ["O", 0.0567, 0.9206, 0.6901], ["Ga", 0.0002, 0.71, 0.9002], ["B", 0.9082, 0.8949, 0.6931], ["Ga", 0.5923, 0.4489, 0.7448], ["O", 0.4946, 0.1851, 0.6706], ["O", 0.2641, 0.2683, 0.9196], ["O", 0.507, 0.5342, 0.9661], ["O", 0.5453, 0.0458, 0.7202], ["N", 0.0386, 0.6521, 0.6809], ["O", 0.5328, 0.6598, 0.6778], ["B", 0.8339, 0.3978, 0.7605], ["O", 0.8297, 0.1545, 0.63], ["B", 0.9305, 0.2281, 0.7707], ["O", 0.5365, 0.1983, 0.9099], ["Ga", 0.2988, 0.8813, 0.7838], ["Ga", 0.8389, 0.9956, 0.6476], ["B", 0.9145, 0.0973, 0.9477], ["Ga", 0.8288, 0.5035, 0.9458], ["Ga", 0.3496, 0.1735, 0.7443], ["O", 0.6331, 0.7993, 0.9664], ["O", 0.1648, 0.7054, 0.7727], ["O", 0.9825, 0.9829, 0.6292], ["N", 0.3029, 0.8581, 0.8676], ["B", 0.1633, 0.8265, 0.9394], ["O", 0.0535, 0.8544, 0.9308], ["O", 0.1938, 0.4627, 0.6706], ["Ga", 0.738, 0.2369, 0.6533], ["O", 0.2415, 0.9091, 0.718], ["O", 0.2568, 0.6202, 0.7162], ["O", 0.1889, 0.3164, 0.9645], ["B", 0.734, 0.5914, 0.8302], ["O", 0.9655, 0.9679, 0.7845], ["O", 0.3527, 0.1632, 0.629], ["N", 0.6809, 0.3449, 0.765], ["O", 0.5586, 0.2259, 0.8593], ["B", 0.6895, 0.3429, 0.8522], ["O", 0.61, 0.5784, 0.8163]]}, "definitions": "The barrier for holes is the channel's valence edge less the insulator's, and that for electrons is the insulator's conduction edge less the channel's. By our own rule, the glass's valence edge passes over one filled level for every 20 anions, which in oxides usually puts it 0.2 to 0.7 eV under the highest, and with nitrogen can put it further. Its conduction edge passes over up to as many empty levels that are spread over fewer than ten atoms.", "run_times": ["r²SCAN and HSE06 on the channel's crystal (8 atoms): 8 s on 16 vCPUs (Intel Xeon).", "melt, quench and vibrations of the glass with PET-MAD, 6 runs (132 atoms): 2,709 to 4,520 s each on 4 vCPUs (AMD EPYC).", "r²SCAN relaxation of the glass in the DFT code, 6 runs (132 atoms): 322 to 1,411 s each on 16 vCPUs (Intel Xeon).", "levels of the glass in the DFT code, once with HSE06 and twice with dielectric-dependent PBE0, 6 runs (132 atoms): 458 to 920 s each on 16 vCPUs (Intel Xeon).", "melt and quench of the insulator on the channel with PET-MAD, 10 runs (302 atoms): 1,261 to 3,010 s each on 16 vCPUs (AMD EPYC, Intel Xeon).", "r²SCAN relaxation of the stack in the DFT code, 10 runs (398 atoms): 265 to 809 s each on 16 vCPUs (Intel Xeon)."]}